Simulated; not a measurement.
{"formula": "SrPd4CuIn2", "space_group": "R-3m", "property": "orbital make-up of the electronic states", "method": {"name": "r²SCAN, with Löwdin's projections of the states", "program": "our DFT code", "known_error": "In our tests on 61 crystals, our DFT code and VASP agreed within 0.05 eV on a centre and 1 point on a share nine times in ten, but another choice of orbitals often changes a share by 10 to 60% of itself, and typically moves a centre by 0.1 eV, or by 0.3 for an early metal's d and 0.7 for a metal's p."}, "notes": ["Our DFT code projects the states on free atoms' orbitals, made orthogonal by Löwdin's method, and our own script averages over energy, so counts and shares are approximate.", "A shell's centre is the mean energy of the middle 80% of its filled states, over all its element's atoms, and its marks are the means around their 10% and 90% points. Its count includes its share of the bonds, so a formally empty shell has one too.", "Energies are from the Fermi level, and states are counted down to −12 eV, or −17 for In 5s and In 5p. A shell may have gaps between its marks, so its centre is a mean and needn't be a level. Weight in a distant band can pull a mark far out, and the centre too.", "Densities of states are of both spins, and are converged to about 5%, except beside narrow peaks and in dips. Those at the Fermi level are averaged over about 0.1 eV, so beside a steep edge they take in its tail.", "The rest of the states lies in shells that aren't named, such as most elements' outer s, or in no orbital, as between the atoms. Most metals' empty p shells aren't projected on, so their neighbours' counts and shares take in part of that weight.", "The empty d shell of Sr is projected on for the shares, and not for the counts.", "The d shell of Sr is wide enough to take in part of the neighbours' states, so its weight at the Fermi level can be too high.", "These states are calculated without spin–orbit coupling, which would split In 5p."], "structure": {"cell": {"a": 4.484, "c": 26.776}, "sites": [["Sr", "3a", 0, 0, 0], ["Pd", "6c", 0, 0, 0.1315], ["Pd", "6c", 0, 0, 0.4066], ["Cu", "3b", 0, 0, 0.5], ["In", "6c", 0, 0, 0.2349]], "relaxed_in": "r²SCAN", "starting_structure": "a calculated one from the Alexandria database"}, "values": {"filled_shells": {"Pd 4d": {"electrons_per_atom": 9.5, "centre_eV": -2.98, "lower_mark_eV": -4.4, "upper_mark_eV": -1.7}, "Cu 3d": {"electrons_per_atom": 9.8, "centre_eV": -2.36, "lower_mark_eV": -3.9, "upper_mark_eV": -1.4}, "In 5s": {"electrons_per_atom": 1.2, "centre_eV": -6.05, "lower_mark_eV": -7.7, "upper_mark_eV": -1.6}, "In 5p": {"electrons_per_atom": 2.2, "centre_eV": -3.02, "lower_mark_eV": -5.2, "upper_mark_eV": -0.4}}, "states_at_the_fermi_level_per_eV_per_atom": 0.45, "mean_states_per_eV_per_atom_in_ranges_from_the_fermi_level": {"−1.5 to 0 eV": 0.43, "−0.3 to 0 eV": 0.46, "0 to 0.3 eV": 0.43, "0 to 1.5 eV": 0.4}, "shares_at_the_fermi_level_percent": {"In 5p": 34, "Pd 4d": 26, "Sr 4d": 13, "In 5s": 4, "Cu 3d": 4, "the rest": 19}, "states_at_the_fermi_level_per_eV_per_atom_of_its_element": {"Sr 4d": 0.47, "Pd 4d": 0.23, "Cu 3d": 0.13, "In 5s": 0.078, "In 5p": 0.62}}, "ground_state": {"method": "r²SCAN", "program": "our DFT code", "energy_above_hull_meV_per_atom": 75, "magnetic_order": "none"}, "notes_on_the_results": {"notes": ["Within 1.5 eV of the Fermi level the density of states, per eV and atom and averaged over about 0.1 eV, is highest (1.20) at the lower end of that range. Within 1.5 eV of the Fermi level it is lowest (0.32) at −0.50 eV."]}, "run_times": {"this_property": ["Our DFT code, r²SCAN single point with density of states, 2 runs (8 atoms, 9×9×9 k-mesh, 17×17×17 k-mesh for the density of states): 34 to 37 s each on 16 vCPUs (AMD EPYC).", "Of these, the runs added for the analysis of the shells (methods run: r²SCAN) used 9.9 vCPU-minutes.", "Of these, the runs added for the analysis of the Fermi level (methods run: r²SCAN) used 9.1 vCPU-minutes.", "A calculation may also rest on runs that weren't added for it."]}}